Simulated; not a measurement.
{"film": "amorphous Si₃N₄", "guest": "Ta", "method": "Plane-wave PAW DFT in our DFT code, at Γ, in fixed periodic cells with one added atom of the guest. Many starts were proposed by a learned potential, and r²SCAN found every structure here, with a cutoff of 330 eV, coarse grids and a held total spin. Energies are single points at those structures, with a free spin and the program's search for lower electronic states, in r²SCAN, r²SCAN+rVV10 and PBEsol at 570 eV, and in HSE06 and DD-PBE0 at 510 eV. (The cutoffs are smooth, and the program's warnings quote their upper ends, 10% higher.) Another method may prefer another site, spin or path than r²SCAN's. DD-PBE0 is PBE0 with 1/ε∞ of exact exchange, here 0.24. A full shell with a wide gap was tested for a magnetic state only in r²SCAN. There is no spin–orbit coupling, and no thermal or zero-point term. A cell's highest filled and lowest empty Kohn–Sham levels are given where they lie at the guest, shifted for its images, which can put them outside the gap.", "cells": "The film is modelled by 6 periodic cells, with no surface, which were chosen from 32 for a low energy, a wide gap and few dangling bonds. First learned NEP potentials quenched them from the melt at a median rate of about 20 K/ps and a chosen density, with springs against gas molecules, and the learned PET-MAD-S 1.6 annealed those. r²SCAN, in an earlier build of our DFT code, then aged each by keeping whichever of over 100 local disturbances lowered it, and r²SCAN+rVV10 relaxed it to zero stress. This record uses 4 of them.", "check_against_measurements": "We found no measured energy of solution or charge level to check these against. Ten ions' bonds in silica, two silicate glasses and As₂Se₃ were a mean of 3.7% from those in X-ray absorption, and mostly too long, which missed our mark of 3%. The measured ions have compensating charges nearby, which these lack, and six are in a glass of another composition.", "known_errors": "Cells scatter by a median 0.14 eV, and in 10 trials another seed's first search moved the stablest energy by a mean of 0.15 eV (each about 6% of a typical one), and at worst by 0.65 eV. In cells four times as large, 9 energies at charge +1 moved by a mean of 0.02 eV (about 1%), 16 at +2 by 0.10 eV (2%), and 10 at higher charges by 0.25 eV (5%), and at worst by 0.53 eV. About a tenth of charged sites have a potential that is centred away from the guest, and can be further off. VASP's r²SCAN, at the same structures, differed from 21 energies of solution by a mean of 0.04 eV (1.5%). A search twice as hard found a site over 0.1 eV lower for 16 of 81 charges, and ended that much higher for 3. Real films have rarer and deeper sites, and other defects, than a few small cells do, and their density may differ.", "film_alone": {"atoms_in_a_cell": {"N": 64, "Si": 48}, "density_g_per_cm3": 3.08, "r²SCAN_permittivity_at_Γ_as_a_median_of_three_cells": {"static": 8.44, "optical": 4.11}, "gap_at_Γ_eV": {"r²SCAN": 3.44, "r²SCAN+rVV10": 3.4, "PBEsol": 2.91, "HSE06": 4.31, "DD-PBE0": 4.98}, "flaws_summed_over_these_cells": {"N with 4 bonds": 14, "N with 2 bonds": 8, "Si with 5 bonds": 6}}, "definitions": "An energy of solution is that of moving one atom from its own crystal (bcc Ta, relaxed in each semilocal method on a dense mesh), or from the vacuum, to the lowest site found in a cell. Any electrons go to or from the middle of that method's gap. A real contact sets another Fermi level, and each eV higher adds the charge × 1 eV, so a negative energy needn't mean that the metal dissolves. A charge is the whole cell's, and needn't be the guest's oxidation state. Its images are corrected by Kumagai and Oba's scheme. Charges from 0 to +4 were tried. A learned potential relaxed over 100 starts in a cell, in its voids and its bonds, and at each charge r²SCAN relaxed the lowest few and some others. The guest replaces no atom, so a slow reaction with the film could end lower. A charge has values only if r²SCAN leaves no loose electron, hole or spin in the film in at least half of the cells, though the film's own bonds may take up or give a pair of electrons. A level under 0 or over the gap lies in a band. Two of the film's atoms count as bonded up to 0.33 Å over their covalent radii's sum, unless both are Si, Ge, B or P and they share two or more N, O or C neighbours. A bond is listed as broken or made only if their distance also changes by over 0.5 Å, and a metal's contacts with metals, Si or Ge aren't listed.", "stablest_charge_at_mid-gap": {"r²SCAN": "+1", "r²SCAN+rVV10": "+1", "PBEsol": "+1", "HSE06": "+1", "DD-PBE0": "+1"}, "its_mean_energy_of_solution_eV": {"from_its_crystal": {"r²SCAN": 1.21, "r²SCAN+rVV10": 1.06, "PBEsol": 1.04}, "from_the_free_atom": {"r²SCAN": -6.7, "r²SCAN+rVV10": -7.25, "PBEsol": -7.89, "HSE06": -6.53, "DD-PBE0": -6.56}}, "references'_moments_μB": {"the_free_atom": 3.0}, "mean_charge_levels_over_the_valence_edge_eV": {"r²SCAN": {"+4/+3": -0.2, "+3/+2": 0.61, "+2/+1": 0.81, "+1/0": 1.86}, "r²SCAN+rVV10": {"+4/+3": -0.19, "+3/+2": 0.61, "+2/+1": 0.8, "+1/0": 1.86}, "PBEsol": {"+4/+3": -0.4, "+3/+2": 0.58, "+2/+1": 0.61, "+1/0": 1.84}, "HSE06": {"+4/+3": 0.48, "+3/+2": 1.13, "+2/+1": 1.51, "+1/0": 2.5}, "DD-PBE0": {"+4/+3": 0.81, "+3/+2": 1.47, "+2/+1": 1.83, "+1/0": 2.83}}, "methods_agree_on": {"the_stablest_charge": true, "the_sign_from_its_crystal": true, "the_sign_from_the_free_atom": true}, "by_charge": {"0": {"mean_from_its_crystal_eV": {"r²SCAN": 1.36, "r²SCAN+rVV10": 1.22, "PBEsol": 1.42}, "mean_from_the_free_atom_eV": {"r²SCAN": -6.56, "r²SCAN+rVV10": -7.09, "PBEsol": -7.51, "HSE06": -6.19, "DD-PBE0": -6.21}, "r²SCAN_lowest_sites": {"cell 1": {"from_its_crystal_eV": 1.01, "film's_bonds_changed": {"broken": {"Si–N": 9}, "made": {"Si–N": 6, "Si–Si": 1}}, "neighbours_Å": "N 2.00, N 2.10, N 2.16, N 2.31, N 2.39, Si 2.52", "guest's_Bader_charge_e": 1.99, "cell's_moment_μB": 1.0, "guest's_Hirshfeld_moment_μB": 0.62, "highest_filled_level": {"over_the_film's_valence_edge_eV": 1.88, "share_on_the_guest": 0.51}, "atoms_within_3.6_Å_of_the_guest_xyz": "N 1.61 -0.43 1.10; N -1.56 -1.22 0.70; N 0.49 1.93 -0.86; N -0.72 -0.15 -2.19; N -1.88 1.47 0.09; Si 0.78 -2.31 -0.64; Si -2.73 -0.17 0.04; Si 1.85 1.49 -1.70; Si -1.02 2.73 -0.82; Si 2.89 0.73 0.90; Si 0.51 -0.92 -3.05; N 2.00 0.03 -2.66; Si -1.48 -2.93 0.89; N 0.60 -2.50 -2.34; N 2.46 -2.48 -0.33; Si 2.84 -1.74 1.13; N 3.23 1.37 -0.68"}, "cell 2": {"from_its_crystal_eV": 1.86, "film's_bonds_changed": {"broken": {"Si–N": 5}, "made": {"Si–N": 1, "Si–Si": 1}}, "neighbours_Å": "N 2.06, N 2.08, N 2.21, N 2.23, N 2.28", "cell's_moment_μB": 1.0, "guest's_Hirshfeld_moment_μB": 0.65, "highest_filled_level": {"over_the_film's_valence_edge_eV": 1.85, "share_on_the_guest": 0.5}, "lowest_empty_level": {"over_the_film's_valence_edge_eV": 2.95, "share_on_the_guest": 0.38}, "atoms_within_3.6_Å_of_the_guest_xyz": "N -1.67 0.48 1.10; N 1.83 0.89 -0.40; N 1.14 -0.60 1.80; N -0.32 -0.33 -2.18; N -0.02 -2.23 -0.46; Si -1.99 1.52 -0.38; Si -1.13 -1.74 -1.75; N -0.05 2.29 2.20; Si 3.11 -0.24 -0.75; Si 1.83 2.28 -1.38; Si -1.52 1.44 2.50; Si 0.40 -1.84 2.73; Si 2.74 -0.04 1.96; N 2.51 -1.67 -1.57; Si -1.01 -3.24 0.59; Si 0.19 0.73 -3.36; Si 1.65 -2.92 -0.85"}, "cell 3": {"from_its_crystal_eV": 1.6, "film's_bonds_changed": {"broken": {"Si–N": 3}, "made": {"Si–N": 2}}, "neighbours_Å": "N 2.17, N 2.24, N 2.26, N 2.40, N 2.43, Si 2.45, Si 2.53, N 2.62", "guest's_Bader_charge_e": 1.74, "cell's_moment_μB": 1.0, "guest's_Hirshfeld_moment_μB": 0.53, "highest_filled_level": {"over_the_film's_valence_edge_eV": 1.79, "share_on_the_guest": 0.42}, "lowest_empty_level": {"over_the_film's_valence_edge_eV": 2.97, "share_on_the_guest": 0.36}, "atoms_within_3.6_Å_of_the_guest_xyz": "N 1.47 1.12 1.12; N 0.28 -1.09 -1.94; N -1.23 -1.87 -0.26; N 1.48 -1.88 0.13; N 0.50 1.34 -1.96; Si -0.97 1.93 -1.16; Si -2.24 0.71 0.95; Si -0.07 -2.49 0.77; N -0.08 -1.39 2.22; Si -1.22 -1.95 -2.03; Si 1.76 -1.98 -1.58; Si 2.86 1.35 0.08; Si 1.13 -0.02 -3.00; Si 1.71 1.34 2.79"}, "cell 4": {"from_its_crystal_eV": 0.95, "film's_bonds_changed": {"broken": {"Si–N": 6}, "made": {"Si–N": 3}}, "neighbours_Å": "N 2.02, N 2.10, N 2.23, N 2.31, Si 2.50, N 2.58, Si 2.73", "guest's_Bader_charge_e": 2.05, "cell's_moment_μB": 1.0, "atoms_within_3.6_Å_of_the_guest_xyz": "N -1.19 0.97 -1.31; N 1.29 -1.65 0.09; N 1.75 1.28 0.52; N -1.59 0.91 1.41; Si -1.13 -1.96 1.05; N 0.92 -0.29 2.39; Si -1.29 -1.29 -2.03; Si 1.51 1.32 2.18; Si 1.89 -1.59 1.71; Si -2.45 1.88 -0.58; N 2.18 1.27 -2.13; Si 1.96 -2.44 -1.26; Si -0.94 1.31 -2.97; Si 2.58 2.09 -0.68; Si -1.28 2.57 1.85; Si -2.06 -0.06 2.75; N -1.32 -1.62 2.76; N -2.67 -2.37 0.38"}}}, "+1": {"mean_from_its_crystal_eV": {"r²SCAN": 1.21, "r²SCAN+rVV10": 1.06, "PBEsol": 1.04}, "mean_from_the_free_atom_eV": {"r²SCAN": -6.7, "r²SCAN+rVV10": -7.25, "PBEsol": -7.89, "HSE06": -6.53, "DD-PBE0": -6.56}, "r²SCAN_lowest_sites": {"cell 1": {"from_its_crystal_eV": 0.71, "charge_correction_in_that_eV": 0.22, "film's_bonds_changed": {"broken": {"Si–N": 9}, "made": {"Si–N": 6, "Si–Si": 1}}, "neighbours_Å": "N 1.97, N 2.02, N 2.13, N 2.18, N 2.38, Si 2.55", "guest's_Bader_charge_e": 2.3, "cell's_moment_μB": 0, "highest_filled_level": {"over_the_film's_valence_edge_eV": -0.33, "share_on_the_guest": 0.22}, "lowest_empty_level": {"over_the_film's_valence_edge_eV": 2.2, "share_on_the_guest": 0.53}, "atoms_within_3.6_Å_of_the_guest_xyz": "N 1.63 -0.39 1.04; N -1.48 -1.13 0.79; N 0.51 1.92 -0.77; N -0.67 -0.16 -2.07; N -1.84 1.51 0.19; Si 0.83 -2.33 -0.58; Si -2.72 -0.10 0.13; Si 1.91 1.63 -1.65; Si -0.97 2.78 -0.72; N 2.00 0.04 -2.42; Si 0.55 -0.90 -2.97; Si 2.91 0.80 0.96; Si -1.43 -2.87 0.99; N 0.64 -2.48 -2.27; Si -2.21 -0.41 -2.72; N 2.50 -2.49 -0.24; Si 2.89 -1.70 1.19; N -3.22 -0.80 -1.34"}, "cell 2": {"from_its_crystal_eV": 1.57, "charge_correction_in_that_eV": 0.14, "film's_bonds_changed": {"broken": {"Si–N": 5}, "made": {"Si–N": 3}}, "neighbours_Å": "N 1.89, N 2.06, N 2.07, Si 2.44, N 2.86", "guest's_Bader_charge_e": 1.87, "cell's_moment_μB": 0, "highest_filled_level": {"over_the_film's_valence_edge_eV": 0.32, "share_on_the_guest": 0.32}, "lowest_empty_level": {"over_the_film's_valence_edge_eV": 2.7, "share_on_the_guest": 0.45}, "atoms_within_3.6_Å_of_the_guest_xyz": "N 1.69 -0.75 -0.38; N -1.35 -0.90 1.27; N -0.94 0.43 -1.80; Si 1.35 1.93 0.67; Si 0.22 1.65 -1.86; N 1.14 -0.88 2.47; Si 2.26 -1.33 1.22; N -0.12 2.89 0.82; N -0.19 -3.00 -0.23; Si 2.55 0.06 -1.71; Si -1.42 -2.67 0.97; N -2.38 -1.77 -1.36; Si -0.55 -1.32 2.94; Si -2.36 -0.31 -2.35; N 1.62 1.08 -2.72; Si -0.96 -2.72 -1.75; Si -1.22 2.48 2.08; Si -2.69 -0.26 2.17; N -2.54 1.41 2.06"}, "cell 3": {"from_its_crystal_eV": 1.43, "charge_correction_in_that_eV": 0.25, "film's_bonds_changed": {"broken": {"Si–N": 3}, "made": {"Si–N": 2}}, "neighbours_Å": "N 2.07, N 2.19, N 2.24, N 2.36, N 2.44, Si 2.53, Si 2.59, N 2.61", "guest's_Bader_charge_e": 1.99, "cell's_moment_μB": 0, "highest_filled_level": {"over_the_film's_valence_edge_eV": 0.04, "share_on_the_guest": 0.31}, "lowest_empty_level": {"over_the_film's_valence_edge_eV": 1.88, "share_on_the_guest": 0.44}, "atoms_within_3.6_Å_of_the_guest_xyz": "N 1.40 1.07 1.07; N -1.23 -1.79 -0.26; N 0.25 -1.08 -1.95; N 1.44 -1.87 0.12; N 0.47 1.34 -1.98; Si -1.00 1.96 -1.25; Si -2.30 0.71 0.97; N -0.11 -1.38 2.21; Si -0.10 -2.49 0.78; Si 1.73 -1.98 -1.60; Si -1.25 -1.95 -2.07; Si 2.83 1.34 0.03; Si 1.11 -0.02 -3.03; Si 1.66 1.32 2.78"}, "cell 4": {"from_its_crystal_eV": 1.14, "charge_correction_in_that_eV": 0.26, "film's_bonds_changed": {"broken": {"Si–N": 5}, "made": {"Si–N": 3}}, "neighbours_Å": "N 2.02, N 2.09, N 2.24, N 2.32, Si 2.50, N 2.55, Si 2.72", "guest's_Bader_charge_e": 2.06, "cell's_moment_μB": 0, "highest_filled_level": {"over_the_film's_valence_edge_eV": 0.15, "share_on_the_guest": 0.28}, "lowest_empty_level": {"over_the_film's_valence_edge_eV": 2.29, "share_on_the_guest": 0.52}, "atoms_within_3.6_Å_of_the_guest_xyz": "N -1.12 1.03 -1.32; N 1.28 -1.66 0.09; N 1.76 1.30 0.47; N -1.61 0.91 1.41; Si -1.13 -1.97 1.05; N 0.91 -0.27 2.36; Si -1.29 -1.28 -2.03; Si 1.52 1.32 2.14; Si 1.89 -1.58 1.70; Si -2.43 1.86 -0.56; Si 1.95 -2.44 -1.25; Si -0.85 1.37 -2.99; N 2.26 1.30 -2.19; Si -1.28 2.57 1.87; Si 2.61 2.10 -0.72; Si -2.08 -0.09 2.74; N -1.30 -1.63 2.75; N -2.67 -2.39 0.37"}}}, "+2": {"mean_from_its_crystal_eV": {"r²SCAN": 2.12, "r²SCAN+rVV10": 1.95, "PBEsol": 1.88}, "mean_from_the_free_atom_eV": {"r²SCAN": -5.8, "r²SCAN+rVV10": -6.35, "PBEsol": -7.05, "HSE06": -5.89, "DD-PBE0": -5.9}, "r²SCAN_lowest_sites": {"cell 1": {"from_its_crystal_eV": 2.54, "charge_correction_in_that_eV": 0.84, "film's_bonds_changed": {"broken": {"Si–N": 5}, "made": {"Si–N": 5}}, "neighbours_Å": "N 1.98, N 2.05, N 2.16, N 2.47, N 2.71", "guest's_Bader_charge_e": 2.05, "cell's_moment_μB": 1.0, "guest's_Hirshfeld_moment_μB": 0.79, "highest_filled_level": {"over_the_film's_valence_edge_eV": 0.12, "share_on_the_guest": 0.63}, "lowest_empty_level": {"over_the_film's_valence_edge_eV": 1.5, "share_on_the_guest": 0.42}, "atoms_within_3.6_Å_of_the_guest_xyz": "N -1.49 -1.10 -0.70; N 1.19 0.48 -1.60; N 0.03 1.04 1.89; N -1.48 1.60 -1.16; Si 1.19 -1.33 -1.86; N 1.09 -1.69 1.81; Si -2.51 0.10 -1.40; Si 0.73 -0.30 2.92; Si 1.67 1.95 1.75; Si 2.90 0.98 -0.87; Si -1.38 -2.82 -0.57; N 2.44 2.24 0.24; N -0.97 -1.12 2.97; Si -0.41 -2.50 2.28; N 2.32 0.61 2.52; Si -1.38 1.78 2.70; Si -2.74 2.24 -0.07"}, "cell 2": {"from_its_crystal_eV": 2.33, "charge_correction_in_that_eV": 0.83, "film's_bonds_changed": {"broken": {"Si–N": 3}, "made": {"Si–N": 1}}, "neighbours_Å": "N 2.05, N 2.06, N 2.12, N 2.38, Si 2.46, N 2.62", "guest's_Bader_charge_e": 1.92, "cell's_moment_μB": 1.0, "guest's_Hirshfeld_moment_μB": 0.62, "highest_filled_level": {"over_the_film's_valence_edge_eV": 0.62, "share_on_the_guest": 0.53}, "lowest_empty_level": {"over_the_film's_valence_edge_eV": 2.11, "share_on_the_guest": 0.43}, "atoms_within_3.6_Å_of_the_guest_xyz": "N -1.92 0.53 -0.48; N -0.08 -1.98 -0.58; N 0.75 1.96 0.29; N 1.57 -0.62 1.68; Si -1.74 -1.00 1.41; N -0.48 -0.03 -2.57; Si 0.30 -1.56 -2.14; N 1.99 -1.34 -1.76; Si -1.94 0.88 -2.13; Si 1.69 2.28 -1.13; Si -0.33 2.72 1.50; Si 0.61 -1.84 2.59; N 1.82 1.18 -2.47; Si -3.00 1.21 0.67; Si 1.91 1.10 2.48; Si -0.81 -3.21 0.23; N -2.03 2.47 1.25; N 0.37 1.86 2.91; N -1.02 -1.35 3.04; N -2.29 -2.52 0.73; N -3.10 -0.08 1.76"}, "cell 3": {"from_its_crystal_eV": 2.22, "charge_correction_in_that_eV": 0.85, "film's_bonds_changed": {"broken": {"Si–N": 2}, "made": {"Si–N": 1}}, "neighbours_Å": "N 1.93, N 2.04, N 2.22, N 2.23, Si 2.44, N 2.47, N 2.48", "guest's_Bader_charge_e": 2.13, "cell's_moment_μB": 1.0, "guest's_Hirshfeld_moment_μB": 0.65, "highest_filled_level": {"over_the_film's_valence_edge_eV": 0.57, "share_on_the_guest": 0.52}, "lowest_empty_level": {"over_the_film's_valence_edge_eV": 2.24, "share_on_the_guest": 0.44}, "atoms_within_3.6_Å_of_the_guest_xyz": "N -1.66 0.96 -0.17; N 1.19 1.26 1.08; N 1.21 -1.85 0.05; N -0.13 -1.08 -1.95; Si -0.38 -2.30 0.72; N -0.32 -1.14 2.17; N 0.10 1.46 -2.01; Si -1.35 2.17 -1.33; Si 1.45 -1.91 -1.67; Si 2.51 1.50 -0.04; Si 0.75 0.10 -3.04; Si -2.93 1.08 0.91; N 3.28 -0.07 0.08; Si 2.87 -1.70 0.67; N 2.28 -0.63 -2.49; Si 1.38 1.52 2.76; Si -1.54 -1.71 -2.68"}, "cell 4": {"from_its_crystal_eV": 1.4, "charge_correction_in_that_eV": 0.88, "film's_bonds_changed": {"broken": {"Si–N": 3}, "made": {"Si–N": 1}}, "neighbours_Å": "N 2.05, N 2.10, N 2.13, N 2.21, Si 2.38, N 2.42, N 2.70", "guest's_Bader_charge_e": 1.91, "cell's_moment_μB": 1.0, "guest's_Hirshfeld_moment_μB": 0.66, "highest_filled_level": {"over_the_film's_valence_edge_eV": 0.68, "share_on_the_guest": 0.56}, "lowest_empty_level": {"over_the_film's_valence_edge_eV": 2.14, "share_on_the_guest": 0.46}, "atoms_within_3.6_Å_of_the_guest_xyz": "N 1.15 -1.45 0.89; N -1.46 -0.28 1.48; N 0.67 0.27 -2.01; N 0.54 2.13 -0.23; Si 1.57 -0.11 1.79; N -0.94 -2.16 -0.55; N -1.97 1.30 -1.30; Si -2.23 -1.47 0.52; Si 0.75 -2.62 -0.21; Si 1.52 1.70 -1.69; Si -1.12 2.61 -0.59; Si -1.17 0.16 3.09; N 1.50 -2.39 -1.77; Si 1.58 -0.96 -2.78; Si -1.69 0.61 -2.90; N 0.60 0.16 3.42; Si 1.23 3.10 1.16; N -1.85 2.89 0.88; N -3.42 -0.88 -0.54"}}}, "+3": {"mean_from_its_crystal_eV": {"r²SCAN": 3.23, "r²SCAN+rVV10": 3.04, "PBEsol": 2.76}, "mean_from_the_free_atom_eV": {"r²SCAN": -4.68, "r²SCAN+rVV10": -5.26, "PBEsol": -6.17, "HSE06": -4.86, "DD-PBE0": -4.88}, "r²SCAN_lowest_sites": {"cell 1": {"from_its_crystal_eV": 4.17, "charge_correction_in_that_eV": 1.89, "film's_bonds_changed": {"broken": {"Si–N": 5}, "made": {"Si–N": 5}}, "neighbours_Å": "N 1.91, N 1.95, N 2.19, N 2.49, N 2.64", "guest's_Bader_charge_e": 2.33, "cell's_moment_μB": 0, "lowest_empty_level": {"over_the_film's_valence_edge_eV": 0.21, "share_on_the_guest": 0.6}, "atoms_within_3.6_Å_of_the_guest_xyz": "N -1.52 -0.93 -0.68; N 1.12 0.62 -1.47; N -0.04 1.17 1.85; N 0.99 -1.51 1.72; Si 1.09 -1.32 -1.92; N -1.57 1.76 -1.18; Si -2.58 0.27 -1.41; Si 0.64 -0.14 2.92; Si -1.46 -2.70 -0.58; Si 1.60 2.11 1.75; Si 2.89 1.16 -0.83; N -1.04 -0.97 2.97; Si -0.49 -2.36 2.27; N 2.41 2.40 0.26; N 2.23 0.74 2.50; N -1.41 -3.08 1.05"}, "cell 2": {"from_its_crystal_eV": 3.28, "charge_correction_in_that_eV": 1.83, "film's_bonds_changed": {"broken": {"Si–N": 5}, "made": {"Si–N": 4}}, "neighbours_Å": "N 2.00, N 2.03, N 2.15, N 2.20, N 2.33, Si 2.71, N 2.87", "guest's_Bader_charge_e": 2.56, "cell's_moment_μB": 0, "lowest_empty_level": {"over_the_film's_valence_edge_eV": 1.03, "share_on_the_guest": 0.52}, "atoms_within_3.6_Å_of_the_guest_xyz": "N -1.60 0.06 1.20; N 1.76 0.85 -0.53; N 1.14 -0.68 1.68; N -0.39 -0.24 -2.15; N 0.15 -2.24 -0.63; Si -1.95 1.72 -0.78; N -0.04 2.15 1.90; Si -0.36 -1.90 -2.26; Si -1.51 1.35 2.38; Si 3.11 -0.26 -0.89; Si 1.84 2.26 -1.51; Si 0.36 -1.91 2.67; Si 2.75 -0.10 1.85; Si -0.96 -3.24 0.32; N 2.54 -1.70 -1.71; Si 0.16 0.78 -3.44; Si -2.60 -1.36 2.02; N -2.53 -2.49 0.39"}, "cell 3": {"from_its_crystal_eV": 3.18, "charge_correction_in_that_eV": 1.89, "film's_bonds_changed": {"broken": {"Si–N": 2}, "made": {"Si–N": 1}}, "neighbours_Å": "N 1.89, N 2.05, N 2.13, N 2.17, N 2.29, Si 2.47, N 2.61", "guest's_Bader_charge_e": 2.41, "cell's_moment_μB": 0, "highest_filled_level": {"over_the_film's_valence_edge_eV": -1.14, "share_on_the_guest": 0.19}, "lowest_empty_level": {"over_the_film's_valence_edge_eV": 0.86, "share_on_the_guest": 0.5}, "atoms_within_3.6_Å_of_the_guest_xyz": "N -1.65 0.92 0.06; N 1.16 1.23 1.16; N 1.15 -1.78 0.21; N -0.11 -1.13 -1.85; N 0.08 1.38 -1.83; Si -0.43 -2.26 0.89; N -0.39 -1.14 2.31; Si -1.37 2.15 -1.15; Si 1.53 -1.99 -1.50; Si 2.53 1.55 0.12; Si 0.75 0.04 -2.96; N 3.25 -0.04 0.22; N 2.27 -0.64 -2.32; Si -2.97 1.07 1.08; Si 2.84 -1.66 0.84; Si -1.56 -1.74 -2.53; Si 1.34 1.50 2.86"}, "cell 4": {"from_its_crystal_eV": 2.32, "charge_correction_in_that_eV": 1.93, "film's_bonds_changed": {"broken": {"Si–N": 3}, "made": {"Si–N": 1}}, "neighbours_Å": "N 2.00, N 2.04, N 2.10, N 2.13, N 2.44, N 2.66", "guest's_Bader_charge_e": 2.19, "cell's_moment_μB": 0, "highest_filled_level": {"over_the_film's_valence_edge_eV": -1.46, "share_on_the_guest": 0.3}, "lowest_empty_level": {"over_the_film's_valence_edge_eV": 0.69, "share_on_the_guest": 0.54}, "atoms_within_3.6_Å_of_the_guest_xyz": "N -1.41 -0.27 1.39; N 1.18 -1.46 0.79; N 0.71 0.17 -1.97; N 0.54 2.05 -0.22; Si 1.61 -0.20 1.79; N -0.91 -2.18 -0.59; N -1.95 1.23 -1.33; Si -2.23 -1.53 0.46; Si 0.78 -2.68 -0.26; Si 1.54 1.63 -1.72; Si -1.13 2.57 -0.64; Si -1.15 0.10 3.06; Si 1.61 -1.03 -2.81; N 1.52 -2.47 -1.81; N 0.61 0.08 3.36; Si -1.72 0.56 -2.94; Si 1.25 3.07 1.14; N -1.85 2.86 0.83; N -3.42 -0.93 -0.57"}}}, "+4": {"mean_from_its_crystal_eV": {"r²SCAN": 5.15, "r²SCAN+rVV10": 4.94, "PBEsol": 4.62}, "mean_from_the_free_atom_eV": {"r²SCAN": -2.77, "r²SCAN+rVV10": -3.37, "PBEsol": -4.31, "HSE06": -3.19, "DD-PBE0": -3.2}, "r²SCAN_lowest_sites": {"cell 1": {"from_its_crystal_eV": 6.36, "charge_correction_in_that_eV": 2.76, "film's_bonds_changed": {"broken": {"Si–N": 7}, "made": {"Si–N": 5}}, "neighbours_Å": "N 1.97, N 1.98, N 2.03, N 2.06, N 2.41, N 2.47, N 2.83", "guest's_Bader_charge_e": 2.68, "cell's_moment_μB": 1.0, "atoms_within_3.6_Å_of_the_guest_xyz": "N -0.86 1.73 0.35; N 1.17 -1.02 -1.23; N -1.64 -1.19 -0.01; N 1.73 0.14 1.11; N 0.02 0.78 -2.28; N -0.22 -0.96 2.26; N 1.58 2.31 -0.43; Si -0.85 -2.40 1.32; Si 0.52 -0.81 -2.79; Si 0.31 3.02 0.55; Si -2.40 1.61 1.07; Si 1.49 -0.57 2.64; Si 2.77 1.39 0.56; Si 1.00 2.27 -2.07; Si 2.42 -2.13 -1.22; Si -1.24 0.03 3.27"}, "cell 2": {"from_its_crystal_eV": 4.87, "charge_correction_in_that_eV": 2.8, "film's_bonds_changed": {"broken": {"Si–N": 3}, "made": {"Si–N": 3}}, "neighbours_Å": "N 1.96, N 2.01, N 2.24, N 2.25, N 2.35, N 2.90", "guest's_Bader_charge_e": 2.3, "cell's_moment_μB": 1.0, "guest's_Hirshfeld_moment_μB": 0.77, "highest_filled_level": {"over_the_film's_valence_edge_eV": -0.51, "share_on_the_guest": 0.64}, "lowest_empty_level": {"over_the_film's_valence_edge_eV": 0.58, "share_on_the_guest": 0.44}, "atoms_within_3.6_Å_of_the_guest_xyz": "N -0.20 0.12 -1.94; N -0.48 -1.48 1.28; N 2.22 -0.29 0.02; N 0.77 2.00 0.68; N -1.43 0.75 1.70; Si 2.43 1.37 0.71; Si -0.31 1.95 2.10; N -1.53 -2.11 -1.27; Si -1.84 -0.85 2.17; Si -1.65 -0.76 -2.38; Si 0.83 1.30 -2.60; N -2.50 2.01 -0.25; Si -0.54 -3.21 1.04; Si -3.12 1.02 1.04; N 0.71 2.86 -1.89; Si 0.31 -1.79 3.03; N 1.96 -1.29 2.64; N 0.62 -3.52 -0.19; Si -0.14 -3.16 -1.69"}, "cell 3": {"from_its_crystal_eV": 5.33, "charge_correction_in_that_eV": 3.2, "film's_bonds_changed": {"broken": {"Si–N": 2}, "made": {"Si–N": 2}}, "neighbours_Å": "N 1.99, N 2.00, N 2.19, N 2.23, N 2.32, N 2.32", "guest's_Bader_charge_e": 2.34, "cell's_moment_μB": 1.0, "guest's_Hirshfeld_moment_μB": 0.69, "highest_filled_level": {"over_the_film's_valence_edge_eV": -0.52, "share_on_the_guest": 0.57}, "lowest_empty_level": {"over_the_film's_valence_edge_eV": 0.33, "share_on_the_guest": 0.51}, "atoms_within_3.6_Å_of_the_guest_xyz": "N 0.36 1.85 -0.63; N -1.64 -1.10 -0.35; N 1.41 -1.66 0.21; N -1.59 0.93 1.26; N 0.30 -0.72 -2.19; N 1.66 0.82 1.40; Si 0.91 2.41 0.90; Si -2.64 -0.37 0.78; Si 2.73 -0.37 0.52; Si 1.04 -2.20 -1.52; Si -1.64 -2.80 -0.32; Si -1.45 -0.86 -2.82; Si -1.93 2.61 0.80; Si -0.39 3.01 -1.69; N 3.37 0.11 -0.97; N -2.50 0.44 -2.46; N -0.50 2.93 1.95; N -0.36 -3.23 -1.53"}, "cell 4": {"from_its_crystal_eV": 4.04, "charge_correction_in_that_eV": 2.97, "film's_bonds_changed": {"broken": {"Si–N": 3}, "made": {"Si–N": 2}}, "neighbours_Å": "N 1.99, N 2.00, N 2.10, N 2.13, N 2.39, N 2.70", "guest's_Bader_charge_e": 2.35, "cell's_moment_μB": 1.0, "guest's_Hirshfeld_moment_μB": 0.71, "highest_filled_level": {"over_the_film's_valence_edge_eV": -0.84, "share_on_the_guest": 0.6}, "lowest_empty_level": {"over_the_film's_valence_edge_eV": 0.52, "share_on_the_guest": 0.57}, "atoms_within_3.6_Å_of_the_guest_xyz": "N 1.20 -1.38 0.78; N -1.37 -0.27 1.43; N 0.70 0.20 -1.98; N 0.58 2.04 -0.19; N -0.88 -2.14 -0.60; Si -2.20 -1.47 0.46; N -1.94 1.31 -1.35; Si 0.80 -2.64 -0.30; Si 1.54 1.65 -1.72; Si -1.09 2.60 -0.62; Si -1.16 0.18 3.10; Si 2.18 -1.42 2.09; Si 1.62 -1.00 -2.83; N 1.54 -2.43 -1.83; Si -1.70 0.62 -2.95; N -1.83 2.89 0.83; N -3.37 -0.86 -0.59; N 0.52 0.24 3.50; Si 1.28 3.10 1.14"}}}}, "doubts": ["Some of these results are doubtful; see the notes after them."], "notes_on_the_results": {"doubts": ["At charge 0 in cell 1, the guest binds to or undoes a flaw of the cell's own (N with 2 bonds, N with 4 bonds, Si with 5 bonds), which may hold some of the charge, and may be rarer in a real film.", "At charge 0 in cell 2, the guest binds to or undoes a flaw of the cell's own (Si with 5 bonds), which may hold some of the charge, and may be rarer in a real film.", "At charge 0 in cell 3, the guest binds to or undoes a flaw of the cell's own (N with 2 bonds), which may hold some of the charge, and may be rarer in a real film.", "At charge 0 in cell 4, in r²SCAN, r²SCAN+rVV10, PBEsol, HSE06 and DD-PBE0, much of the spin lies in the film, away from the guest.", "At charge 0 in cell 4, the guest binds to or undoes a flaw of the cell's own (N with 2 bonds, N with 4 bonds, Si with 5 bonds), which may hold some of the charge, and may be rarer in a real film.", "At charge 0, the cells' sites rank quite differently in PBEsol than in r²SCAN, so the mean there is probably too high, and its levels unsure.", "At charge +1 in cell 1, the guest binds to or undoes a flaw of the cell's own (N with 2 bonds, N with 4 bonds, Si with 5 bonds), which may hold some of the charge, and may be rarer in a real film.", "At charge +1 in cell 2, the guest binds to or undoes a flaw of the cell's own (N with 2 bonds, N with 4 bonds), which may hold some of the charge, and may be rarer in a real film.", "At charge +1 in cell 3, the guest binds to or undoes a flaw of the cell's own (N with 2 bonds), which may hold some of the charge, and may be rarer in a real film.", "At charge +1 in cell 4, the guest binds to or undoes a flaw of the cell's own (N with 2 bonds, Si with 5 bonds), which may hold some of the charge, and may be rarer in a real film.", "At charge +1, the cells' sites rank quite differently in PBEsol than in r²SCAN, so the mean there is probably too high, and its levels unsure.", "At charge +2 in cell 1, the guest binds to or undoes a flaw of the cell's own (N with 2 bonds, N with 4 bonds, Si with 5 bonds), which may hold some of the charge, and may be rarer in a real film.", "At charge +2 in cell 2, the guest binds to or undoes a flaw of the cell's own (Si with 5 bonds), which may hold some of the charge, and may be rarer in a real film.", "At charge +2 in cell 3, the guest binds to or undoes a flaw of the cell's own (N with 2 bonds), which may hold some of the charge, and may be rarer in a real film.", "At charge +2 in cell 4, the guest binds to or undoes a flaw of the cell's own (N with 2 bonds, N with 4 bonds, Si with 5 bonds), which may hold some of the charge, and may be rarer in a real film.", "At charge +3 in cell 1, the guest binds to or undoes a flaw of the cell's own (N with 2 bonds, N with 4 bonds, Si with 5 bonds), which may hold some of the charge, and may be rarer in a real film.", "At charge +3 in cell 2, the guest binds to or undoes a flaw of the cell's own (Si with 5 bonds), which may hold some of the charge, and may be rarer in a real film.", "At charge +3 in cell 3, the guest binds to or undoes a flaw of the cell's own (N with 2 bonds), which may hold some of the charge, and may be rarer in a real film.", "At charge +3 in cell 4, the guest binds to or undoes a flaw of the cell's own (N with 2 bonds, N with 4 bonds, Si with 5 bonds), which may hold some of the charge, and may be rarer in a real film.", "At charge +4 in cell 1, the guest binds to or undoes a flaw of the cell's own (N with 2 bonds, N with 4 bonds, Si with 5 bonds), which may hold some of the charge, and may be rarer in a real film.", "At charge +4 in cell 2, the guest binds to or undoes a flaw of the cell's own (N with 2 bonds, N with 4 bonds), which may hold some of the charge, and may be rarer in a real film.", "At charge +4 in cell 3, the guest binds to or undoes a flaw of the cell's own (N with 2 bonds), which may hold some of the charge, and may be rarer in a real film.", "At charge +4 in cell 4, the guest binds to or undoes a flaw of the cell's own (N with 2 bonds, N with 4 bonds, Si with 5 bonds), which may hold some of the charge, and may be rarer in a real film.", "At charge +4, the cells' sites rank quite differently in PBEsol than in r²SCAN, so the mean there is probably too high, and its levels unsure."]}, "run_times": ["the guest's starting places, by geometry alone, 4 runs: 17 to 34 s each on 4 vCPUs (Intel Xeon).", "relaxations with a learned potential, and not DFT, 40 runs (113 atoms): 5 to 46 s each on one shared H100.", "relaxations at each charge, in r²SCAN at the searches' cutoff, in our DFT code, 4 runs (113 atoms): 151 to 199 s each on one H100.", "relaxations at each charge, in r²SCAN at the searches' cutoff, in our DFT code, 4 runs (113 atoms): 721 to 1,508 s each on 4 vCPUs (AMD EPYC, AMD EPYC 9755).", "single points in r²SCAN, then r²SCAN+rVV10, then PBEsol, with the search for lower states, in our DFT code, 24 runs (112 to 113 atoms): 47 to 983 s each on 8 vCPUs (AMD EPYC, AMD EPYC 9755, Intel Xeon, Intel Xeon 6975P-C).", "single points in HSE06, then DD-PBE0, with the search for lower states, in our DFT code, 4 runs (112 atoms): 13 to 22 s each on one H200.", "relaxations of the film with the guest taken out, in r²SCAN at the searches' cutoff, in our DFT code, 4 runs (112 atoms): 224 to 436 s each on 4 vCPUs (AMD EPYC, AMD EPYC 9755).", "single points in r²SCAN, with the search for lower states, in our DFT code, 4 runs (112 atoms): 100 to 530 s each on 8 vCPUs (AMD EPYC 9755, Intel Xeon 6975P-C).", "single points in HSE06, then DD-PBE0, with the search for lower states, in our DFT code, 20 runs (113 atoms): 21 to 70 s each on one H100.", "the free atom in r²SCAN, in our DFT code (1 atoms): 185 s on 8 vCPUs (Intel Xeon).", "the free atom in r²SCAN+rVV10, in our DFT code (1 atoms): 312 s on 8 vCPUs (Intel Xeon).", "the free atom in PBEsol, in our DFT code (1 atoms): 91 s on 8 vCPUs (AMD EPYC).", "the free atom in HSE06, in our DFT code (1 atoms): 146 s on 8 vCPUs (AMD EPYC).", "the free atom in DD-PBE0, in our DFT code (1 atoms): 262 s on 8 vCPUs (Intel Xeon).", "the guest's own crystal, relaxed in r²SCAN, in our DFT code (1 atoms): 25 s on 8 vCPUs (Intel Xeon).", "the guest's own crystal, relaxed in r²SCAN+rVV10, in our DFT code (1 atoms): 25 s on 8 vCPUs (Intel Xeon).", "the guest's own crystal, relaxed in PBEsol, in our DFT code (1 atoms): 19 s on 8 vCPUs (AMD EPYC)."]}